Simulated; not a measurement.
{"material": "amorphous SiO₂/largely crystalline HfO₂ with an oxide layer of 75% Y and 25% Mo", "family": "dipole layers between amorphous silica and largely crystalline hafnia", "design": {"dopant": "Y", "codopant": "Mo", "share": 25}, "added_cations_1e14_per_cm2": {"Mo": 1.81, "Y": 5.44}, "method": "Learned potentials made this structure. NEP89 quenched the two films, and PET-MAD relaxed them, and then, with every mass set to 25 u, melted the middle of the stack at 5000 K, held it at 3200 K for 4.5 ps, cooled it to 1400 K in 9 ps and then to 100 K, and relaxed it. r²SCAN at 500 eV (PAW, Γ point, dipole correction) then relaxed it for up to 12 steps, towards 0.12 eV/Å. Atoms tagged 0 stayed where the potentials put them, and those tagged 2 moved as one body. The undoped stacks' and crystalline oxides' values were calculated beforehand in the DFT code, with the same PAW files. A threshold shift is the vacuum step of a blank, which is the same stack with a layer of HfO₂, less this stack's.", "check_against_measurements": "This method missed its check: for six elements, differences between mean shifts were 0.32 V off, where 0.25 was allowed and predicting no change gives 0.44. That supports a large change's direction, and not its size. The other quantities are unchecked. No measured shift was compared for Mo. Measured with Y alone, in other stacks: −0.14 V for 0.1 nm of its oxide, and −0.22 V for 0.7 nm (Zheng et al., IEEE Transactions on Electron Devices, 2022).", "limits": "There is no silicon channel, gate metal or fixed charge, and the layer was put at the interface by hand. The potentials have no explicit long-range electrostatics. PET-MAD's energies favour large dipoles more than r²SCAN's do, so it probably exaggerates differences between layers. The slab's free faces can set its gap. The melt's height is fixed by an assumed volume for each oxide, which the added thickness mostly repeats.", "note": "This is one small glass. Its step scatters from glass to glass by 0.6 to 1.2 V, depending on the layer, so only the mean of many is a prediction. A state's shares are as the DFT code divides it among the atoms, and another division would give other shares.", "zero_of_the_shifts": "The blank only adds HfO₂ to HfO₂, which should shift nothing, yet its vacuum step lies 0.26 ± 0.05 V from that of the stack with no layer, for an unknown cause. So the zero of these shifts is unsure by about that much, and those from the blank were mostly more negative than the measured ones.", "threshold_shift_of_all_cells_V": {"mean": -0.419, "standard_error": 0.08, "cells": 128, "mean_from_the_stack_with_no_layer": -0.154}, "r2SCAN": {"vacuum_step_hafnia_less_silica_eV": -0.676, "slab_gap_eV": 2.07, "highest_filled_state_shares": {"Si": 0.0, "O": 0.94, "Hf": 0.06, "Y": 0.0, "Mo": 0.0}, "lowest_empty_state_shares": {"Si": 0.01, "O": 0.38, "Hf": 0.01, "Y": 0.02, "Mo": 0.59}, "threshold_shift_V": -0.484, "largest_force_left_eV_per_angstrom": 1.343, "dopants": {"Mo": {"effective_coordination_number": 4.03, "oxygen_bond_angstrom": 1.794, "share_of_its_oxygens_on_Si": 0.11, "share_of_its_oxygens_on_Hf": 0.44}, "Y": {"effective_coordination_number": 5.2, "oxygen_bond_angstrom": 2.249, "share_of_its_oxygens_on_Si": 0.45, "share_of_its_oxygens_on_Hf": 0.48}}, "Si_O_Si_bridges": 43, "oxygens_on_one_Si": 10, "O_O_bonds": 0}, "structure_from_the_learned_potentials": {"cell_angstrom": [10.5, 10.5, 30.0], "elements": "Si Si O O Si O Si O Si Si O O O O O O Si O O Si O O Si O O O O O Si O O O O Si O O Si Si O O Si O Si Si O O Si Si O O O O O O Si O O O O O O O Si O O Si O Si Si O O Si O O O O O O Hf O Hf O O O Hf O O O O O O O Hf O O Hf O O O Hf O Hf Hf Hf Hf O Hf O Hf Hf O Hf O O O O O Hf O O Hf Hf O O Hf Hf O O O O O O O O O Hf Hf O O O Hf O Hf Hf Y Y Y O O Mo O O Mo O O Y O Y O O O O Y O O O O", "tags": "01010000111000011101111001001111111001100001110001010110001110011110111022211112211121111122122211112122122121122121211221212111121112221121111211111111111111111111111", "positions_angstrom": [[4.026, 0.804, 6.226], [8.245, 2.701, 12.255], [7.85, 9.579, 5.38], [9.471, 3.766, 12.145], [6.425, 9.243, 6.138], [7.815, 1.216, 8.594], [9.622, 6.257, 6.055], [5.628, 2.714, 8.874], [3.621, 8.095, 11.939], [2.783, 2.505, 10.941], [1.096, 5.528, 12.19], [0.784, 2.546, 5.535], [5.471, 4.987, 5.586], [0.204, 5.222, 5.355], [9.85, 6.064, 7.674], [7.425, 6.324, 10.768], [6.652, 1.754, 9.661], [1.477, 3.029, 11.731], [6.724, 6.075, 7.647], [6.493, 6.49, 9.357], [0.079, 4.543, 9.939], [3.486, 3.72, 10.165], [2.453, 5.77, 13.089], [9.876, 7.841, 5.708], [8.093, 5.905, 5.546], [3.907, 1.746, 11.834], [2.8, 4.302, 5.474], [1.184, 4.244, 7.548], [0.397, 4.234, 11.508], [5.7, 0.559, 10.258], [1.479, 6.581, 8.809], [2.176, 1.581, 9.758], [7.148, 3.219, 13.348], [4.687, 4.019, 9.145], [5.469, 5.238, 9.858], [3.598, 0.368, 7.76], [8.024, 10.09, 8.504], [1.661, 7.975, 9.636], [9.474, 8.23, 15.361], [4.524, 2.376, 6.07], [1.084, 0.961, 5.838], [5.212, 10.276, 5.754], [9.383, 9.387, 5.95], [9.86, 9.346, 10.916], [3.814, 5.104, 12.615], [6.032, 10.464, 12.656], [1.238, 4.073, 5.936], [2.177, 0.593, 8.548], [4.113, 4.438, 7.727], [9.217, 1.204, 17.985], [6.049, 7.687, 5.739], [1.924, 9.485, 9.082], [2.629, 0.649, 5.358], [8.481, 9.558, 10.001], [6.861, 3.565, 14.961], [6.734, 9.429, 7.74], [9.28, 9.691, 7.555], [1.032, 0.646, 7.426], [7.428, 2.573, 10.853], [2.676, 7.468, 13.208], [0.183, 0.171, 11.41], [10.432, 10.447, 5.257], [4.257, 4.004, 6.17], [7.92, 3.089, 16.094], [8.76, 1.303, 12.812], [9.9, 0.173, 12.902], [0.174, 0.27, 14.258], [0.467, 5.274, 8.568], [4.839, 0.395, 11.716], [9.142, 9.205, 12.414], [7.153, 7.942, 13.876], [6.55, 6.152, 6.053], [5.502, 9.858, 23.931], [7.968, 8.439, 22.588], [2.953, 9.982, 24.044], [1.314, 3.104, 20.316], [1.918, 10.066, 16.609], [0.202, 1.275, 22.018], [10.358, 4.781, 19.878], [10.476, 10.009, 24.087], [9.804, 1.435, 23.734], [10.003, 5.167, 15.673], [0.211, 8.294, 22.02], [6.492, 5.139, 14.675], [9.571, 4.772, 23.602], [2.062, 5.126, 14.534], [9.305, 2.948, 19.909], [6.29, 5.22, 18.177], [4.103, 3.109, 20.058], [0.213, 4.844, 21.97], [3.064, 6.639, 23.972], [7.992, 4.587, 22.418], [5.28, 1.402, 19.792], [0.568, 3.098, 23.881], [8.437, 6.465, 24.062], [6.724, 10.043, 22.361], [4.144, 10.106, 19.986], [6.724, 10.373, 20.342], [5.44, 4.941, 21.977], [2.492, 6.628, 18.539], [5.532, 1.383, 22.126], [5.035, 8.275, 19.819], [4.207, 8.321, 23.483], [1.897, 3.094, 22.355], [7.86, 10.029, 18.584], [2.72, 8.348, 22.068], [1.609, 10.045, 22.438], [6.61, 3.129, 19.755], [4.259, 1.135, 23.735], [10.483, 1.303, 19.898], [1.346, 6.478, 20.272], [9.629, 8.114, 23.639], [0.377, 6.525, 23.943], [5.434, 8.368, 21.838], [2.798, 4.886, 22.128], [1.372, 10.1, 20.365], [5.785, 1.825, 24.743], [5.284, 4.776, 19.938], [9.316, 10.105, 20.074], [8.655, 3.045, 24.443], [6.933, 6.413, 22.545], [7.824, 6.624, 18.686], [8.043, 0.955, 23.013], [1.301, 1.262, 18.406], [4.327, 5.022, 23.637], [5.309, 5.414, 16.399], [3.991, 1.244, 18.046], [9.311, 6.575, 20.174], [4.056, 6.475, 19.905], [3.483, 3.099, 23.806], [7.289, 6.832, 16.56], [4.449, 6.903, 15.706], [1.116, 4.908, 18.224], [5.556, 6.851, 23.919], [2.737, 1.23, 22.214], [1.69, 6.549, 22.374], [8.0, 2.965, 18.268], [6.618, 1.196, 18.162], [6.015, 4.378, 24.423], [1.298, 8.343, 18.548], [2.566, 10.05, 18.56], [3.721, 8.32, 18.127], [10.391, 8.319, 19.886], [6.844, 2.892, 23.504], [5.423, 0.881, 16.241], [0.413, 1.016, 16.306], [2.619, 3.072, 18.42], [1.755, 6.662, 16.558], [4.384, 9.983, 15.241], [7.786, 8.222, 15.495], [6.682, 6.482, 20.414], [2.853, 7.55, 10.643], [1.098, 4.976, 16.121], [0.209, 8.112, 10.414], [3.697, 9.704, 11.755], [3.02, 8.479, 15.475], [1.364, 3.126, 16.335], [5.899, 5.485, 12.395], [3.725, 4.927, 17.721], [9.034, 8.308, 18.301], [6.554, 8.403, 18.607], [8.864, 4.838, 18.368], [6.887, 8.641, 11.616], [7.352, 9.828, 16.343], [5.419, 3.102, 15.614], [5.084, 7.493, 12.211], [5.975, 7.962, 9.628]]}, "structure_after_r2SCAN": {"cell_angstrom": [10.5, 10.5, 30.0], "elements": "Si Si O O Si O Si O Si Si O O O O O O Si O O Si O O Si O O O O O Si O O O O Si O O Si Si O O Si O Si Si O O Si Si O O O O O O Si O O O O O O O Si O O Si O Si Si O O Si O O O O O O Hf O Hf O O O Hf O O O O O O O Hf O O Hf O O O Hf O Hf Hf Hf Hf O Hf O Hf Hf O Hf O O O O O Hf O O Hf Hf O O Hf Hf O O O O O O O O O Hf Hf O O O Hf O Hf Hf Y Y Y O O Mo O O Mo O O Y O Y O O O O Y O O O O", "tags": "01010000111000011101111001001111111001100001110001010110001110011110111022211112211121111122122211112122122121122121211221212111121112221121111211111111111111111111111", "positions_angstrom": [[4.026, 0.804, 6.226], [8.213, 2.822, 12.138], [7.85, 9.579, 5.38], [9.48, 3.824, 12.129], [6.425, 9.243, 6.138], [7.815, 1.216, 8.594], [9.622, 6.257, 6.055], [5.628, 2.714, 8.874], [3.619, 8.125, 11.876], [2.788, 2.522, 10.935], [1.159, 5.499, 12.149], [0.784, 2.546, 5.535], [5.471, 4.987, 5.586], [0.204, 5.222, 5.355], [9.85, 6.064, 7.674], [7.441, 6.459, 10.681], [6.682, 1.792, 9.658], [1.456, 3.008, 11.701], [6.724, 6.075, 7.647], [6.459, 6.518, 9.314], [0.076, 4.538, 9.926], [3.478, 3.734, 10.148], [2.538, 5.71, 13.006], [9.876, 7.841, 5.708], [8.093, 5.905, 5.546], [3.901, 1.799, 11.862], [2.8, 4.302, 5.474], [1.184, 4.244, 7.548], [0.408, 4.235, 11.485], [5.848, 0.588, 10.43], [1.49, 6.571, 8.778], [2.236, 1.566, 9.762], [7.028, 3.387, 13.098], [4.696, 4.028, 9.146], [5.507, 5.232, 9.847], [3.598, 0.368, 7.76], [8.024, 10.09, 8.504], [1.682, 7.97, 9.589], [9.39, 9.002, 15.203], [4.524, 2.376, 6.07], [1.084, 0.961, 5.838], [5.212, 10.276, 5.754], [9.383, 9.387, 5.95], [9.844, 9.333, 10.79], [3.92, 5.102, 12.54], [5.927, 10.578, 12.904], [1.238, 4.073, 5.936], [2.177, 0.593, 8.548], [4.113, 4.438, 7.727], [8.583, 0.965, 17.628], [6.049, 7.687, 5.739], [1.914, 9.482, 9.045], [2.629, 0.649, 5.358], [8.43, 9.443, 9.934], [6.52, 3.506, 14.69], [6.734, 9.429, 7.74], [9.28, 9.691, 7.555], [1.032, 0.646, 7.426], [7.507, 2.733, 10.691], [2.637, 7.414, 13.062], [0.025, 0.298, 11.036], [10.432, 10.447, 5.257], [4.257, 4.004, 6.17], [7.515, 2.844, 15.763], [8.635, 1.368, 12.654], [9.893, 0.354, 12.59], [0.331, 0.56, 13.799], [0.467, 5.274, 8.568], [4.831, 0.462, 11.825], [9.198, 9.314, 12.308], [7.328, 7.798, 13.532], [6.55, 6.152, 6.053], [4.824, 9.696, 23.491], [7.29, 8.276, 22.148], [2.274, 9.819, 23.604], [0.638, 2.946, 19.875], [1.445, 9.909, 16.253], [-0.462, 1.132, 21.59], [9.677, 4.624, 19.436], [9.797, 9.847, 23.647], [9.126, 1.272, 23.294], [9.867, 4.981, 14.812], [-0.461, 8.117, 21.592], [6.201, 5.097, 14.63], [8.893, 4.61, 23.161], [2.246, 4.987, 14.457], [8.646, 2.767, 19.506], [5.559, 5.202, 17.559], [3.473, 2.985, 19.647], [-0.475, 4.686, 21.522], [2.386, 6.477, 23.532], [7.314, 4.424, 21.977], [4.617, 1.262, 19.311], [-0.11, 2.936, 23.44], [7.759, 6.302, 23.622], [6.046, 9.881, 21.921], [3.526, 9.931, 19.583], [6.04, 10.191, 19.893], [4.765, 4.797, 21.514], [1.813, 6.497, 18.154], [4.854, 1.22, 21.685], [4.439, 8.094, 19.354], [3.529, 8.159, 23.042], [1.219, 2.932, 21.915], [7.22, 9.883, 18.232], [2.042, 8.186, 21.628], [0.93, 9.882, 21.998], [5.938, 3.009, 19.23], [3.581, 0.972, 23.295], [9.822, 1.121, 19.481], [0.655, 6.308, 19.84], [8.951, 7.951, 23.199], [-0.301, 6.362, 23.503], [4.769, 8.187, 21.392], [2.119, 4.724, 21.687], [0.705, 9.947, 19.949], [5.107, 1.663, 24.303], [4.665, 4.652, 19.453], [8.642, 9.951, 19.752], [7.976, 2.882, 24.003], [6.255, 6.251, 22.104], [7.212, 6.472, 18.181], [7.365, 0.792, 22.573], [0.642, 1.08, 17.981], [3.648, 4.86, 23.196], [4.408, 5.086, 15.867], [3.347, 1.116, 17.672], [8.64, 6.424, 19.704], [3.4, 6.32, 19.449], [2.805, 2.936, 23.365], [7.605, 6.794, 16.08], [4.229, 6.865, 15.407], [0.405, 4.789, 17.745], [4.878, 6.688, 23.478], [2.059, 1.068, 21.773], [1.012, 6.386, 21.934], [7.399, 2.733, 17.862], [5.978, 1.019, 17.684], [5.337, 4.215, 23.982], [0.661, 8.211, 18.146], [1.966, 9.924, 18.202], [3.09, 8.176, 17.712], [9.745, 8.176, 19.484], [6.166, 2.729, 23.063], [5.041, 0.724, 15.556], [-0.143, 0.671, 15.881], [1.959, 2.873, 18.052], [1.24, 6.561, 16.138], [3.847, 9.89, 14.76], [7.79, 8.266, 15.177], [6.019, 6.319, 19.924], [2.901, 7.566, 10.559], [0.757, 4.8, 15.71], [0.239, 8.099, 10.394], [3.754, 9.731, 11.638], [2.652, 8.35, 15.299], [0.921, 2.982, 15.918], [6.009, 5.614, 12.386], [2.947, 4.748, 17.299], [8.422, 8.231, 17.938], [5.928, 8.222, 18.089], [8.167, 4.646, 17.965], [6.798, 8.712, 11.475], [6.781, 9.615, 15.91], [5.018, 2.935, 15.045], [5.08, 7.566, 12.196], [5.849, 7.963, 9.565]]}, "run_times": ["melt and quench of 2 cells with the learned potential PET-MAD, 64 runs (167 atoms): 3,238 to 5,527 s each on 4 vCPUs (AMD EPYC, Intel Xeon).", "r²SCAN relaxation, 128 runs (167 atoms): 131 to 953 s each on 16 vCPUs (AMD EPYC, Intel Xeon).", "HSE06 single point, 4 runs (167 atoms): 482 to 805 s each on 16 vCPUs (AMD EPYC, Intel Xeon)."]}